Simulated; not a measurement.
{"title": "Selective deposition: a molecule's loss from a full layer of SiMe₂(NMe₂)₂ [bis(dimethylamino)dimethylsilane] on bare Co(0001), by heat", "notation": "A star marks what is bound to the surface. Where an atom or a bond is called the face's, it may be the layer's.", "scope": "Only a few sorts of loss were searched, and “the by-product” is whatever leaves the layer. The molecule's going back as it came isn't among them. What a scission leaves on the metal wasn't followed further.", "series": [{"series": "Selective deposition: a molecule's loss from a layer of SiMe₂(NMe₂)₂ [bis(dimethylamino)dimethylsilane] on each surface, by heat", "what_changes": "the surface"}, {"series": "Selective deposition: a molecule's loss from a layer of each inhibitor on bare Co(0001), by heat", "what_changes": "the inhibitor"}], "method": {"slab": "The slab was cut from the bulk crystal, with 4 atomic layers. The lowest 2 are held at the bulk's places. Its pattern was then repeated in a wider cell. It carries a layer of SiC₆H₁₇N₂ from SiMe₂(NMe₂)₂, held by C–Co and N–Co bonds (SiMe₂(NMe₂)₂ → SiC₆H₁₇N₂* + ½ H₂), with 1 in the cell, or 0.7 per nm². Learned potentials proposed that packing, and it's full by our own criterion. For each sort of loss up to three molecules were tried, from the half that the potential finds better held (or the nearest pairs, for a disulfide), and the easiest is given. A weaker one may go sooner, and the last ones later. For this record DFT relaxed all but the 56 held atoms of the slab's 138 (Co₁₁₂SiC₆H₁₇N₂), in a periodic cell of 13.03 by 13.03 Å at 120° (1.47 nm²) that is 27.5 Å high.", "dft": "Plane-wave PAW DFT in our DFT code, with a cutoff of 510 eV (around which the plane waves fade out), a 2×2 mesh of k-points shifted from Γ by 0.5 and 0.5 of a step, Gaussian smearing of 0.2 eV and a dipole correction. Structures were converged on r²SCAN+rVV10's own forces, to 0.03 eV/Å unless a doubt says otherwise, by our optimiser, in which a learned potential only chooses the next point. Each energy is then a single point with a search for lower electronic states, magnetic ones included. That search keeps the slab's magnetic order.", "search_for_reactions": "The sorts of reaction were chosen by rule, from the molecule's groups and the face's sites. Each was searched with the potential PET-OMat (PET-OMat-S 1.0, learned from PBE with spin), with D3(BJ) added, from many conformers at a few sites of each kind, by climbing from half-made bonds and by driving them. DFT followed the likeliest paths of the likeliest sorts, going by their tops and by how firmly their products are held. A product is its own path's, and a lower one may lie at another site. A saddle has a negative curvature in DFT, and was followed down on both sides. No barrier was searched for between the layer and a path's own start. A lower path, or another reaction altogether, may exist.", "warnings": "The optimiser's points go through the program's interface for dynamics, which can warn of a trajectory's energy whenever the search jumps to an unrelated structure. A real change of electronic state at a given structure shows against its single point, and is then listed as a doubt.", "states": "All of these are r²SCAN+rVV10's, unless a key names another method. An atom's number is its place in the cell, and a bonded neighbour is any atom within about 1.3 times the sum of the covalent radii, which at a saddle can be a mere contact. Energies count from the surface before the step, with any arriving gas far away. An imaginary wavenumber is from DFT's curvature along a direction that the optimiser's model gave, so its size is a lower limit. Atoms' moments are Hirshfeld's. The dipole is the whole cell's, and is positive where its positive end is on top. Lists of vibrations hold the other atoms still, and so can give a smaller imaginary one. Positions are those of the molecule and the atoms that hold it, with the vacuum along +z."}, "known_errors": ["This method's transition states missed our check against measurements: r²SCAN+rVV10 put 18 of 19, mostly of small molecules on silicon and metals, lower against the gas than experiments do, and was off by 0.38 eV on average (76% of their mean size, or 3.7 decades in a rate at 250 °C), and rev-vdW-DF2 by 0.30 eV (59%). A second check judged r²SCAN+rVV10's mean errors by pass marks that we fixed beforehand. Its measurements are mostly of small molecules, and its desorptions mostly of weakly bound ones, near 200 K. The 55 free-energy barriers to desorption from metals were 22% off, mostly too high, which passes, but is no better than guessing one value for all (rev-vdW-DF2 was 30% off, mostly too low, and misses). Without Au and Ag r²SCAN+rVV10's error is 32%, which would miss. The 31 on bare oxides and graphite were 18% off, which passes (rev-vdW-DF2 was 29% off, and misses). The 20 prefactors of desorption were 1.5 decades off, mostly too high, which only just passes, but is no better than guessing one value for all. The 16 free-energy barriers to a first reaction on metals were 26% off, mostly too low, which misses (rev-vdW-DF2 was 26% off, mostly too low, and misses). The 14 free-energy barriers to a layer's decomposition on metals were 51% off, mostly too high, which misses, and is no better than guessing one value for all (rev-vdW-DF2 was 50% off, and misses). The worst was four times too high, in a perfect layer that left its fragments no free site, and 3 more layers gave no value. The 10 chances that a precursor reacts at a collision were 4.2 decades off, too high in 8, which misses, and is no better than guessing one value for all (rev-vdW-DF2 was 4.0 decades off, too high in 8, and misses). About half of those references are our estimates from the dose that saturates a face, whereas the calculation is for its best site. The 12 chances that H₂ or CH₄ reacts at a collision with a metal were 1.6 decades off, too high in 12, which passes (rev-vdW-DF2 was 1.0 decades off, too high in 10, and passes). The 43 full layers' densities were 27% off, which misses. On metals the outcome was right for 42 of 43 molecules that react on heating, and 18 of 27 that leave whole, which misses. Another 5 of its slowest cases hadn't ended. No rate was checked for a precursor of Mo, Ru or Hf, on a native oxide, or for any precursor on a layer.", "Four cases with cobalt's spin, three of them on its oxide, were repeated in VASP as r²SCAN+rVV10 single points. Of their 14 energies, 12 agree within 0.03 eV (by 1% of their mean size, on average). The other two are 0.4 and 1.1 eV higher in VASP (32% and 24%), which kept another spin in the first, and probably another electronic state in the second. Two repeats on the metal didn't finish.", "Outside the rates, energies are electronic ones, extrapolated to no smearing, with no zero-point, thermal or entropy terms and no spin–orbit coupling. They hold for this slab and coverage, and the slab's size wasn't varied for this case.", "The layer is one small, perfect patch, and its neighbours' rearranging adds noise to every energy. A molecule beside a gap, a step or an earlier loss may go much sooner. One that has made further bonds to the face or to its neighbours, which this layer leaves out, may go much later.", "These are calculated steps on ideal slabs, and no forecast of whether or where a film grows, even where the methods agree. A rule that we built on such steps called 22 of 50 published cases of selective deposition rightly (44%), where always saying “no selectivity” gets 25."], "doubts": ["Only the scission of one of each molecule's Si–C bonds was searched. Its other bonds may part far sooner.", "Some of these results are doubtful; see the notes after them."], "reactions": [{"sort": "Si–C scission", "equation": "C₆H₁₇N₂Si* → CH₂* + C₅H₁₅N₂Si*", "reacting_bonds": {"where_the_path's_search_began": "with the Si brought to a Co atom bonded to nine Co and one N, for the first molecule that was tried", "bonds_to_break": ["Si113–C118"], "pairs_that_the_search_drew_together": ["Si113–Co111"], "bonds_free_to_break_or_stay": ["N122–Co111", "N131–Co112"]}, "outcome": "One saddle was found on the path.", "values": [{"quantity": "energy of the highest saddle, from the surface before it", "eV": {"r²SCAN+rVV10": 0.26, "optB88-vdW": 0.23, "rev-vdW-DF2": 0.13, "RPBE": 0.27}}, {"quantity": "reaction energy with all the products on the surface, from the surface before it", "eV": {"r²SCAN+rVV10": 0.13, "optB88-vdW": -0.02, "rev-vdW-DF2": -0.12, "RPBE": 0.06}}], "states": [{"state": "the path's start", "is": "a minimum", "energy_eV": 0.0, "lengths_Å": {"Si113–C118": 1.89, "Si113–Co111": 3.11, "N122–Co111": 2.19, "N131–Co112": 2.19}}, {"state": "the saddle", "is": "a saddle", "energy_eV": 0.26, "lengths_Å": {"Si113–C118": 2.24, "Si113–Co111": 2.79, "N122–Co111": 2.13, "N131–Co112": 2.13}, "imaginary_wavenumber_per_cm": 127, "bonded_neighbours_Å": {"Co111": "N122 2.13, 9 Co at 2.45 to 2.59", "Co112": "N131 2.13, 9 Co at 2.45 to 2.59", "Si113": "N122 1.82, N131 1.82, C114 1.90, C118 2.24, Co89 2.35", "C118": "H119 1.11, H120 1.11, Co89 1.94, Co94 2.14, Co90 2.14, Si113 2.24", "N122": "C121 1.48, C123 1.48, Si113 1.82, Co111 2.13", "N131": "C130 1.48, C132 1.48, Si113 1.82, Co112 2.13"}, "bader_charges_e": {"Co111": 0.15, "Co112": 0.16, "Si113": 2.5, "C118": -0.77, "N122": -1.44, "N131": -1.44}, "moments_muB": {"cell": 199.62, "Co111": 1.76, "Co112": 1.76, "Si113": -0.05, "C118": -0.01, "N122": 0.0, "N131": 0.0}, "work_function_eV": 3.81, "dipole_e_Å": 1.09}, {"state": "the path's end", "is": "a minimum", "energy_eV": 0.13, "lengths_Å": {"Si113–C118": 2.77, "Si113–Co111": 2.6, "N122–Co111": 2.13, "N131–Co112": 2.13}, "bonded_neighbours_Å": {"Co111": "N122 2.13, 9 Co at 2.44 to 2.58", "Co112": "N131 2.13, 9 Co at 2.44 to 2.58", "Si113": "N131 1.82, N122 1.82, C114 1.89, Co89 2.27", "C118": "H119 1.11, H120 1.11, Co89 1.92, Co94 2.00, Co90 2.00", "N122": "C121 1.47, C123 1.48, Si113 1.82, Co111 2.13", "N131": "C130 1.47, C132 1.48, Si113 1.82, Co112 2.13"}, "bader_charges_e": {"Co111": 0.14, "Co112": 0.14, "Si113": 2.29, "C118": -0.62, "N122": -1.44, "N131": -1.44}, "moments_muB": {"cell": 199.18, "Co111": 1.74, "Co112": 1.75, "Si113": -0.07, "C118": -0.06, "N122": 0.01, "N131": 0.01}, "work_function_eV": 3.86, "dipole_e_Å": 1.05, "other_bonds_since_the_reactants": "Co90–C118 and Co94–C118 formed"}], "vibrations_at_its_top": {"method": "r²SCAN+rVV10, harmonic, with imaginary wavenumbers written as negative", "moving_atoms": "C2H5CoSi", "zero_point_energy_less_the_reactants_eV": -0.04, "wavenumbers_per_cm": [3115, 3092, 3009, 2927, 2889, 1461, 1449, 1334, 1268, 849, 792, 756, 752, 649, 541, 474, 452, 398, 344, 275, 242, 235, 219, 208, 181, 168, -97]}, "positions_Å": {"the saddle": "Co89 12.09 2.67 12.10; Co90 12.59 5.11 12.05; Co94 14.44 3.51 12.05; Co111 9.73 1.93 12.17; Co112 11.69 0.23 12.17; Si113 11.54 2.03 14.30; C114 11.96 2.52 16.08; C118 12.92 3.63 13.56; H119 12.49 4.48 14.13; H120 13.82 3.33 14.12; C121 8.83 1.33 15.02; N122 9.73 2.23 14.27; C123 9.40 3.60 14.72; C130 11.23 -0.76 15.02; N131 11.99 0.27 14.27; C132 13.40 0.14 14.72", "the path's end": "Co89 12.09 2.67 12.24; Co90 12.59 5.14 12.01; Co94 14.47 3.52 12.01; Co111 9.71 1.90 12.17; Co112 11.66 0.21 12.17; Si113 11.34 1.81 14.20; C114 11.92 2.47 15.87; C118 13.08 3.82 13.43; H119 12.60 4.60 14.05; H120 13.93 3.45 14.04; C121 8.61 1.10 14.96; N122 9.54 2.03 14.29; C123 9.21 3.38 14.79; C130 11.03 -0.99 14.96; N131 11.81 0.05 14.29; C132 13.20 -0.08 14.79"}}], "rates": {"about": "Rates are by transition-state theory, from each named method's energies on r²SCAN+rVV10's structures, with a value for each temperature. The spread is the range of the methods' logarithms. rev-vdW-DF2 and optB88-vdW are close kin, so their agreement shows little. Gases are ideal, with their translation, rigid rotation, symmetry number and spin. Calculated vibrations are r²SCAN+rVV10's harmonic ones, of the whole molecule and of the surface's light atoms that it engages. A small imaginary one counts as real, and any under 50 cm⁻¹ is raised to that. Estimated vibrations come from a rule of ours, which turns a gas's rigid motions into soft vibrations and is fitted to calculated ones, so their prefactors are only typical ones. On 919 calculated states, most of them outside that fit, it misses the free energy's thermal part by 12% on average (about 13-fold in a rate at 280 °C), and by far more with bulky ligands, so it's shifted to match a like calculated state where there is one. “At once” marks a constant over kT/h, about 10¹³ s⁻¹, where this theory fails and no spread is given. A reaction's rate is how fast an unreacted site is converted for good, if that were its only reaction. A product can fall back until its by-product leaves, or until a further step uses it up, which is assumed to take a second. Only the time that a site spends unreacted is counted, so a rate can exceed that step's. Tunnelling, other conformers and a weakly bound molecule's free gliding are left out, so the spread isn't the whole error. These are single steps on an ideal face, and not rates of growth.", "celsius": [150, 250, 350, 450], "reactions": [{"equation": "C₆H₁₇N₂Si* → CH₂* + C₅H₁₅N₂Si*", "note": "By r²SCAN+rVV10 at 150 °C its product mostly falls back, so its rate rests on the assumed further step, and would be higher if that is quicker, as when its parts move apart on the metal or one of them desorbs.", "vibrations": "calculated and estimated", "over_its_transition_state": {"log10_prefactor_per_second_at_250_C": 12.9, "arrhenius_activation_energy_eV_at_250_C": {"r²SCAN+rVV10": 0.24, "rev-vdW-DF2": 0.11, "optB88-vdW": 0.21}, "log10_rate_constant_per_second": {"r²SCAN+rVV10": [10.1, 10.6, 11.0, 11.3], "rev-vdW-DF2": [11.6, 11.9, 12.0, 12.2], "optB88-vdW": [10.4, 10.9, 11.2, 11.4], "spread": [1.5, 1.3, 1.0, 0.9]}}, "log10_reverse_rate_constant_per_second": {"r²SCAN+rVV10": [11.5, 11.9, 12.1, 12.3], "rev-vdW-DF2": [9.9, 10.6, 11.1, 11.4], "optB88-vdW": [10.0, 10.6, 11.1, 11.4], "spread": [1.6, 1.3, 1.0, 0.9]}, "log10_rate_of_first_reaching_its_product_per_site_per_second": {"r²SCAN+rVV10": [10.1, 10.6, 11.0, 11.3], "rev-vdW-DF2": [11.6, 11.8, 12.0, 12.1], "optB88-vdW": [10.4, 10.9, 11.2, 11.4], "spread": [1.5, 1.2, 1.0, 0.8]}, "log10_rate_per_site_per_second": {"r²SCAN+rVV10": [-1.4, -1.2, -1.1, -1.1], "rev-vdW-DF2": [1.7, 1.2, 0.9, 0.7], "optB88-vdW": [0.4, 0.2, 0.1, 0.0], "spread": [3.1, 2.4, 2.0, 1.8]}}]}, "notes_on_the_results": {"doubts": ["In C₆H₁₇N₂Si* → CH₂* + C₅H₁₅N₂Si* nothing was followed to the gas. Its products lie where the path ended, which may be far above their lowest places. So the molecule may decompose nearly as fast as it crosses that top."]}, "run_times": ["r²SCAN+rVV10 relaxation in our DFT code, with the learned potential PET-OMat choosing the steps (138 atoms): 1,070 s on 32 vCPUs (AMD EPYC).", "r²SCAN+rVV10 single point in our DFT code, with a search for lower electronic states, 4 runs (138 atoms): 394 to 1,264 s each on 32 vCPUs (AMD EPYC, Intel Xeon).", "search for the step's paths with the learned potential PET-OMat and D3(BJ) (138 atoms): 615 s on 32 vCPUs (Intel Xeon).", "r²SCAN+rVV10 search for saddles and their ends in our DFT code, with the learned potential PET-OMat choosing the steps (138 atoms): 4,115 s on 32 vCPUs (AMD EPYC).", "rev-vdW-DF2 single point in our DFT code, with a search for lower electronic states (138 atoms): 244 s on 32 vCPUs (AMD EPYC).", "optB88-vdW single point in our DFT code, with a search for lower electronic states (138 atoms): 260 s on 32 vCPUs (AMD EPYC).", "RPBE single point in our DFT code, with a search for lower electronic states (138 atoms): 408 s on 32 vCPUs (Intel Xeon).", "rev-vdW-DF2 single points on 2 structures in our DFT code, with a search for lower electronic states (138 atoms): 566 s on 32 vCPUs (Intel Xeon).", "optB88-vdW single points on 2 structures in our DFT code, with a search for lower electronic states (138 atoms): 447 s on 32 vCPUs (AMD EPYC).", "RPBE single points on 2 structures in our DFT code, with a search for lower electronic states (138 atoms): 1,610 s on 32 vCPUs (Intel Xeon).", "r²SCAN+rVV10 force constants by finite differences in our DFT code, 2 runs (138 atoms): 8,288 to 9,386 s each on 32 vCPUs (Intel Xeon)."]}